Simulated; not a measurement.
{"step": "CH3CNHCH* → CH3CNHC* + H*", "face": "Ru(0001)", "about": "Part of a network of reactions for the thermal atomic layer deposition of Ru on itself. The slab was cut from the crystal at rev-vdW-DF2's lattice (a = 2.711, c = 4.276 Å), and is 6.4 Å thick, with its lowest 50% of atoms held. In rev-vdW-DF2's tests of this slab with Cl, CO and an adatom, a finer k-mesh than the energies' moved an energy of adsorption by up to 0.01 eV (0.5%), a wider cell (where the site was the same) by 0.01 eV (0.6%), and more held layers by 0.07 eV (3.3%), where the percentages are of those energies' mean size.", "method": "Plane-wave PAW DFT in our DFT code. rev-vdW-DF2 made the structures and vibrations, from starts that learned potentials proposed, and r²SCAN+rVV10, optB88-vdW and RPBE are single points on those structures. optB88-vdW is close kin to rev-vdW-DF2, so their agreement shows little, and RPBE has no dispersion, so it binds large fragments too weakly. A star marks what is adsorbed. Each fragment is alone in its cell on a clean face, where a film that grows is crowded and rough. Energies are electronic, with no zero-point energy unless they say so. The slab is Ru64, with its lowest 32 atoms held, in a cell of 1.02 nm² by 22.5 Å, with a dipole correction. Its k-mesh is 2×2 shifted for structures and 3×3 shifted for energies, which are extrapolated from a Gaussian smearing of 0.2 eV. Each energy had a search for lower electronic states. rev-vdW-DF2's also tested for a magnet, and the other methods have spin only where it found one. Wavenumbers are with the slab held still, so by the reduced mass the stretch of a bond to one of its atoms is too low, by up to about half where that atom is much the lighter. Reactants and products are each at their lowest found, and apart, from runs that aren't among those timed here. Atoms count as bonded within 1.22 times the sum of their covalent radii plus 0.1 Å, and hollows of different stacking aren't told apart.", "search": "The learned potential PET-MAD began 18 scans and 40 guesses with the bonds half made, and refined the lowest, which it also tried at 24 other places. Another learned potential climbed from 32 copies of the lowest tops. DFT tried 3 of the lowest paths, and a lower one may exist. Moves between sites and conformers are taken to be faster than the step. One calculator jumped between all these structures, which is the likely cause of any warning on its trajectory's energy.", "known_errors": ["Against 15 barriers of small molecules on Ru, Rh, Ir and NiAl, derived from measurements (three are those of functionals that match molecular beams, one of them RPBE), the mean absolute error was 0.41 eV (46% of the mean size) in rev-vdW-DF2, 0.50 (55%) in r²SCAN+rVV10, 0.35 (39%) in optB88-vdW and 0.16 (18%) in RPBE. On average rev-vdW-DF2 put the 7 from the gas 0.56 eV (77%) too low, the 5 splittings on the surface 0.29 eV (31%) too low and the 3 recombinations 0.28 eV (22%) too high. In rev-vdW-DF2, 29 differences between them of over 0.2 eV (0.87 on average) were 58% off, and 86% had the right sign. So rev-vdW-DF2 missed our pass mark (0.2 eV and 25%, with differences under 50% off and 85% right in sign). RPBE met it. Trends between faces are barely tested. No measured case had a halogen, a precursor or a large ligand, or was on Mo or a silicide.", "A random 162 steps were searched again on PET-MAD alone, about three times as hard and from another seed. In rev-vdW-DF2 its top was over 0.1 eV lower (about 14% of a typical barrier) in 24, and that much higher in 11. Only 10 of the lower ones were converged saddles that lead to the products, and those were at most 0.5 eV lower.", "As a test of the program alone, VASP made r²SCAN+rVV10 single points on the same structures for 1099 steps of smaller fragments without spin. Its barriers differed from our DFT code's by a mean 0.004 eV (0.6% of their mean size), and by at most 0.03."], "outcome": "The top is a saddle that was converged on DFT's forces, with a negative curvature along its mode. DFT relaxations from its two sides gave the structures before and after it. Those could stop at 0.05 eV/Å, so either may be a shelf and no true minimum.", "top_above_the_reactants_eV": {"rev-vdW-DF2": 0.44, "r²SCAN+rVV10": 0.32, "optB88-vdW": 0.59, "RPBE": 0.66, "range": "0.34 eV, 68% of their mean size (0.27 eV without RPBE)"}, "reaction_energy_eV": {"rev-vdW-DF2": -0.28, "r²SCAN+rVV10": -0.44, "optB88-vdW": -0.12, "RPBE": -0.04, "range": "0.40 eV, 182% of their mean size (0.32 eV without RPBE)", "signs": "agree"}, "rates": {"about": "By transition-state theory, at kT/h over the highest in free energy of the top and the two sides, with no tunnelling, diffusion or count of equivalent paths. Where two fragments meet, a constant is per site, and is to be multiplied by both coverages. The adsorbate's atoms vibrate harmonically on a rigid slab, with imaginary modes and those under 50 cm⁻¹ raised to that, which understates the entropy of what is loosely bound.", "°C": [200, 300, 400], "forward": {"rev-vdW-DF2_zero_point_change_to_the_top_eV": -0.17, "rev-vdW-DF2_prefactor_over_the_top_at_300_°C_per_s": "5.6e+12", "log10_rate_constant_per_s": {"rev-vdW-DF2": [9.8, 10.4, 10.8], "r²SCAN+rVV10": [11.1, 11.4, 11.7], "optB88-vdW": [8.1, 9.0, 9.6], "RPBE": [7.4, 8.4, 9.1], "range": [3.7, 3.0, 2.6], "range_without_RPBE": [3.0, 2.4, 2.1]}}, "backward": {"rev-vdW-DF2_zero_point_change_to_the_top_eV": -0.02, "rev-vdW-DF2_prefactor_over_the_top_at_300_°C_per_s": "1.4e+13", "log10_rate_constant_per_s": {"rev-vdW-DF2": [5.7, 7.1, 8.0], "r²SCAN+rVV10": [5.3, 6.7, 7.7], "optB88-vdW": [5.8, 7.1, 8.1], "RPBE": [5.9, 7.2, 8.1], "range": [0.6, 0.5, 0.4], "range_without_RPBE": [0.5, 0.4, 0.4]}}}, "in_rev-vdW-DF2": {"apart": {"CH3CNHCH*": "C to 2 Ru; C to 1 Ru", "CH3CNHC*": "C to 3 Ru; N to 1 Ru; C to 2 Ru", "H*": "H to 3 Ru"}, "along_the_path": {"before": {"eV_against_the_top_on_the_structures_mesh": -0.34, "parting_C1–H2_Å": 1.12, "bonded": "C to 3 Ru; N to 1 Ru; C to 2 Ru"}, "top": {"eV_against_the_top_on_the_structures_mesh": 0.0, "parting_C1–H2_Å": 1.55, "bonded": "C to 3 Ru; H to 1 Ru; N to 1 Ru; C to 2 Ru"}, "after": {"eV_against_the_top_on_the_structures_mesh": -0.7, "parting_C1–H2_Å": 3.19, "bonded": "C to 3 Ru; H to 3 Ru; N to 1 Ru; C to 2 Ru"}}, "at_the_top": {"bonds_to_the_slab_Å": {"C1–Ru(s)": [1.97, 2.0, 2.12], "H2–Ru(s)": [1.7], "N3–Ru(s)": [2.23], "C5–Ru(s)": [2.06, 2.34]}, "own_bonds_Å": {"C1–N3": 1.41, "N3–H4": 1.03, "N3–C5": 1.41, "C5–C6": 1.51, "C6–H7": 1.1, "C6–H8": 1.1, "C6–H9": 1.11}, "bader_charge_e": -0.6, "bader_charges_e": {"C1": -0.06, "H2": -0.06, "N3": -1.09, "H4": 0.4, "C5": 0.12, "C6": 0.01, "H7": 0.03, "H8": 0.04, "H9": 0.01}, "work_function_eV": {"clean": 5.3, "with_it": 4.32}, "d_band_centre_of_the_bonded_atoms_when_clean_eV": -1.46, "largest_move_of_a_slab_atom_Å": 0.15, "wavenumbers_cm-1": "834i 59 139 185 243 262 372 398 430 458 587 648 668 912 958 1051 1088 1134 1333 1356 1399 1417 1732 2895 2951 3002 3289", "structure_Å": "C1 0.00 0.00 1.23; H2 1.19 -0.80 1.80; N3 -1.07 -0.26 2.11; H4 -0.98 -0.94 2.88; C5 -2.34 0.28 1.80; C6 -3.32 0.01 2.91; H7 -4.36 0.14 2.59; H8 -3.14 0.74 3.72; H9 -3.21 -1.01 3.34; Ru(s) 1.36 -0.96 0.11; Ru(s) 0.00 1.56 0.03; Ru(s) -1.45 -1.01 0.05; Ru(s) -2.71 1.41 0.12"}}, "run_times": ["a search for a fragment's poses with the learned potential PET-MAD (73 atoms): 246 s on 16 vCPUs (AMD EPYC).", "a search for a step's saddles with the learned potential PET-MAD (73 atoms): 276 s on 16 vCPUs (AMD EPYC).", "rev-vdW-DF2 search for a saddle and its ends in our DFT code, with the learned potential PET-MAD choosing the steps (73 atoms): 657 s on 16 vCPUs (AMD EPYC).", "rev-vdW-DF2 relaxation of a slab in our DFT code (64 atoms): 29 s on 16 vCPUs (AMD EPYC).", "rev-vdW-DF2 single point on a slab in our DFT code, with a search for lower electronic states, 3 runs (64 to 73 atoms): 16 to 310 s each on 16 vCPUs (AMD EPYC).", "r²SCAN+rVV10 single point on a slab in our DFT code, with a search for lower electronic states, 2 runs (64 to 73 atoms): 130 to 136 s each on 16 vCPUs (AMD EPYC).", "optB88-vdW single point on a slab in our DFT code, with a search for lower electronic states, 2 runs (64 to 73 atoms): 32 to 46 s each on 16 vCPUs (AMD EPYC).", "RPBE single point on a slab in our DFT code, with a search for lower electronic states, 2 runs (64 to 73 atoms): 24 to 50 s each on 16 vCPUs (AMD EPYC).", "searches for saddles and their ends with a learned potential, and not DFT (73 atoms): 17 s on one shared H100.", "rev-vdW-DF2 force constants of an adsorbate by finite differences in our DFT code, 2 runs (73 atoms): 288 to 436 s each on 16 vCPUs (AMD EPYC)."]}